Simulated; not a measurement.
{"series": "The size of In on a site of Al in metals", "what_changes": "the host", "about": "These values are gathered from the members' own records, and the series may have further members that aren't given here. A pair of members is compared in the methods that have both. The methods disagree on it if two put it in opposite orders, each by more than any stated margin, and it's otherwise too close to tell if one is within that margin. Signs are counted likewise. A percentage is null where the mean size is within the margin. Agreement between methods doesn't show that they're right.", "quantities": [{"quantity": "the relaxation volume, in Å³", "methods_and_checks": ["Plane-wave PAW DFT, from supercells' stresses, with each method on its own lattice. On about 4×4×4 k-points the main method (PBEsol, or RPBE in Fe, Co and Ni) missed 63 measured volumes of solutes and vacancies in elemental metals by just over 25% of their mean size on average, with every clear sign right, which narrowly fails a mark that was set beforehand. It was worst in iron and for both vacancies that were checked, whose contractions came out about twice the measured ones. No compound was checked. The series' departures from straight lines depend on the k-mesh, and are unsure."], "members": [{"member": "B2 NiAl", "PBEsol": 6.9, "r²SCAN": 7.2, "RPBE": 8.0}, {"member": "B2 RuAl", "PBEsol": 6.6, "r²SCAN": 6.9, "RPBE": 7.4}, {"member": "L1₂ Al3Sc", "PBEsol": 6.5, "r²SCAN": 6.9, "RPBE": 7.8}, {"member": "θ-phase CuAl2", "PBEsol": 7.3, "r²SCAN": 7.8, "RPBE": 8.8}], "agreement": {"margin": 0.7, "all methods": {"on_each_member's_sign": {"agree": 4, "disagree": 0}, "on_each_pair's_order": {"agree": 1, "disagree": 0, "too_close_to_tell": 5}}, "r²SCAN against PBEsol": {"on_each_member's_sign": {"agree": 4, "disagree": 0}, "on_each_pair's_order": {"agree": 1, "disagree": 0, "too_close_to_tell": 5}, "mean_difference": 0.375, "mean_absolute_difference_as_percent_of_the_mean_size": 5.5, "mean_absolute_difference_in_changes_between_members_as_percent_of_their_mean_size": null}, "RPBE against PBEsol": {"on_each_member's_sign": {"agree": 4, "disagree": 0}, "on_each_pair's_order": {"agree": 1, "disagree": 0, "too_close_to_tell": 5}, "mean_difference": 1.18, "mean_absolute_difference_as_percent_of_the_mean_size": 17.2, "mean_absolute_difference_in_changes_between_members_as_percent_of_their_mean_size": null}}}]}